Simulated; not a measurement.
{"formula": "Ag2ZnAlF7", "space_group": "Imma", "property": "spin–orbit splittings at the band edges", "method": {"name": "r²SCAN with spin–orbit coupling", "program": "dft", "known_error": "In our tests on 11 semiconductors with no atom heavier than tellurium, r²SCAN's split-off energies were typically 5% under the measured ones (in Carrier and Wei, arXiv:cond-mat/0403409), while its gaps are usually too narrow, and its spin splittings have had only one test against measurement (Sakano et al., arXiv:1205.3005)."}, "notes": ["The bands, and so the gap, were made self-consistent with spin–orbit coupling, with no atom moved.", "The crystal has an inversion, which with time reversal keeps every level twofold, so no band's spins are split.", "Coordinates of k are in the reciprocal axes of the conventional cell.", "The remaining notes are on the crystal's structure and ground state.", "r²SCAN puts Cu's and Ag's filled d levels too high, so such a compound's gap is typically 1 to 2 eV too narrow, and can close."], "values": {"r²SCAN_gap_without_the_coupling_eV": 2.26, "r²SCAN_gap_with_the_coupling_eV": 2.2, "valence_top_at": "zone-boundary point k = (0.5, 0, 0.5)", "conduction_bottom_at": "Γ", "valence_spin_splitting_meV": 0, "valence_spin_splitting_coefficient_α_eV_Å": 0, "conduction_spin_splitting_meV": 0, "conduction_spin_splitting_coefficient_α_eV_Å": 0}, "structure": {"cell": {"a": 7.205, "b": 10.118, "c": 7.61}, "sites": [["Ag", "4a", 0, 0, 0], ["Ag", "4c", 0.25, 0.25, 0.25], ["Zn", "4d", 0.25, 0.25, 0.75], ["Al", "4b", 0, 0, 0.5], ["F", "4e", 0, 0.25, 0.8641], ["F", "8h", 0, 0.0868, 0.2894], ["F", "16j", 0.18, 0.1105, 0.5719]], "relaxed_in": "r²SCAN", "starting_structure": "a calculated one from the Materials Cloud three-dimensional crystals database, as copied in the data set Massive Atomic Diversity"}, "ground_state": {"method": "r²SCAN", "program": "dft", "energy_above_hull_meV_per_atom": 1, "magnetic_order": "none"}, "notes_on_the_results": {"notes": ["Without the coupling, neither edge is a threefold level that lies clear of the other bands, so no split-off energy is given."]}, "run_times": {"this_property": ["r²SCAN+SOC single point with band energies (22 atoms, 45 k-points, with a search for the band edges over many further k-points): 5.2 min on 16 vCPUs (AMD EPYC)."]}}